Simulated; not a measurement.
{"formula": "Ba2Zn4SnSi3", "space_group": "P-4m2", "property": "Bader charges", "method": {"name": "r²SCAN, with Bader's analysis of the density", "program": "our DFT code", "known_error": "In our tests on over 100 crystals, our DFT code's and VASP's mean charges of an element differed by 0.01 e in the median, and by about 0.3 e at most, in perchlorates, where our DFT code's match a calculation with all the electrons."}, "notes": ["Sites are numbered by element in the order of the structure's list, and are given only where an element's atoms differ by 0.05 e or more.", "A Bader charge is not an oxidation state: in a salt it's usually smaller, and in an alloy it also counts how the atoms share the space.", "Our own script averages the atoms' charges, and gives any maximum of the density on a bond between two like atoms of a non-metal or metalloid to those atoms.", "Electrons between the atoms, as in an electride, count as an atom's unless the density has a maximum there.", "The values leave out spin–orbit coupling."], "values": {"mean_charges_e": {"Ba": 1.22, "Zn": 0.03, "Sn": -0.27, "Si": -0.76}, "charges_of_unlike_sites_e": {"Zn1": 0.1, "Zn2": 0.1, "Zn3": -0.05, "Si1": -0.6, "Si2": -0.84}, "mean_basin_volumes_Å3": {"Ba": 25.2, "Zn": 17.0, "Sn": 26.3, "Si": 24.2}}, "structure": {"cell": {"a": 4.503, "c": 10.714}, "sites": [["Ba", "2g", 0, 0.5, 0.238], ["Zn", "1a", 0, 0, 0], ["Zn", "1b", 0.5, 0.5, 0], ["Zn", "2g", 0, 0.5, 0.6426], ["Sn", "1c", 0.5, 0.5, 0.5], ["Si", "1d", 0, 0, 0.5], ["Si", "2g", 0, 0.5, 0.8758]], "relaxed_in": "r²SCAN", "starting_structure": "a calculated one from the Alexandria database"}, "ground_state": {"method": "r²SCAN", "program": "our DFT code", "energy_above_hull_meV_per_atom": 45, "magnetic_order": "none"}, "run_times": {"this_property": ["Our DFT code, r²SCAN single point with Bader charges (10 atoms, 384 k-points): 41 s on 4 vCPUs (Intel Xeon)."]}}